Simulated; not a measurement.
{"formula": "Cs2CuScCl6", "space_group": "Fm-3m", "property": "electric field gradients and quadrupole couplings", "method": {"name": "r²SCAN+rVV10", "program": "dft", "known_error": "In our tests on 74 crystals, 83 quadrupole couplings of various elements lay typically 10% from the measured ones, and within 25% four times in five, though small ones can be far off."}, "notes": ["The gradients are for atoms at rest. Vzz is the tensor's principal value of largest size. A coupling is the size of eQVzz/h, for the isotope's tabulated quadrupole moment Q (Stone, IAEA, INDC(NDS)-0833, 2021).", "The remaining notes are on the crystal's structure and ground state.", "r²SCAN binds monovalent Cu in halides too weakly against divalent Cu and the metal, by 0.3 to 0.5 eV for each Cu atom in our tests against measurement. So it makes the real CuCl, CuBr and CuI unstable, and halides with less Cu too stable.", "r²SCAN+rVV10 puts Cu's and Ag's filled d levels too high, so such a compound's gap is typically 1 to 2 eV too narrow, and can close."], "structure": {"cell": {"a": 10.089}, "sites": [["Cs", "8c", 0.25, 0.25, 0.25], ["Cu", "4a", 0, 0, 0], ["Sc", "4b", 0.5, 0.5, 0.5], ["Cl", "24e", 0.252, 0, 0]], "relaxed_in": "r²SCAN+rVV10", "starting_structure": "a calculated one from the Open Quantum Materials Database"}, "values": {"sites": {"Cs": {"Vzz_1e21_V_per_m2": 0.0}, "Cu": {"Vzz_1e21_V_per_m2": 0.0}, "Sc": {"Vzz_1e21_V_per_m2": 0.0}, "Cl": {"Vzz_1e21_V_per_m2": 8.73, "asymmetry": 0.0, "Vzz_axis": "along ⟨100⟩ (along its bonds to Cu and Sc)", "isotope": "35Cl", "quadrupole_coupling_size_MHz": 17.2, "highest_NQR_line_MHz": 8.62}}}, "ground_state": {"method": "r²SCAN+rVV10", "program": "dft", "energy_above_hull_meV_per_atom": 23, "magnetic_order": "none"}, "notes_on_the_results": {"notes": ["Among the atoms of Cl, Vzz lies along 3 different directions.", "By Löwdin's projections, Cl's p orbital along the axis of Vzz holds 1.76 electrons, and the two across it 1.85 each on average. These counts move charge from anions to cations, so they compare only between sites with like neighbours, and to about 0.03 electron. In our tests an imbalance of under 0.2 electron followed the gradient poorly."]}, "run_times": {"this_property": ["r²SCAN+rVV10 single point with electric field gradients (10 atoms, 6×6×6 k-mesh): 17 s on 4 vCPUs (Intel Xeon).", "r²SCAN+rVV10 single point (10 atoms, 6×6×6 k-mesh): 20 s on 4 vCPUs (Intel Xeon).", "Together these used 2.5 vCPU-minutes."]}}